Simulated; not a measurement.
{"fragment": "H", "formula": "H", "covered_by": "tmm*, 2 in the cell, or 2.0 a nm²", "abbreviations": {"tmm": "trimethylenemethane, C4H6"}, "face": "Ru(0001)", "about": "Part of a network of reactions for the thermal atomic layer deposition of Ru on itself. The slab was cut from the crystal at rev-vdW-DF2's lattice (a = 2.711, c = 4.276 Å), and is 6.4 Å thick, with its lowest 50% of atoms held. In rev-vdW-DF2's tests of this slab with Cl, CO and an adatom, a finer k-mesh than the energies' moved an energy of adsorption by up to 0.01 eV (0.5%), a wider cell (where the site was the same) by 0.01 eV (0.6%), and more held layers by 0.07 eV (3.3%), where the percentages are of those energies' mean size.", "method": "Plane-wave PAW DFT in our DFT code. rev-vdW-DF2 made the structures and vibrations, from starts that learned potentials proposed, and r²SCAN+rVV10, optB88-vdW and RPBE are single points on those structures. optB88-vdW is close kin to rev-vdW-DF2, so their agreement shows little. RPBE has no dispersion, so it binds large fragments too weakly, to the slab and to each other. A star marks what is adsorbed. Energies are electronic, with no zero-point energy unless they say so. PET-MAD ran with D3 dispersion. The slab is Ru64, with its lowest 32 atoms held, in a cell of 1.02 nm² by 22.5 Å, with a dipole correction. Its k-mesh is 2×2 shifted for structures and 3×3 shifted for energies, which are extrapolated from a Gaussian smearing of 0.2 eV. Each energy had a search for lower electronic states. rev-vdW-DF2's also tested for a magnet, and the other methods have spin only where it found one. In a bond or a structure the slab's atoms are marked (s) and the layer's (l), and z is from the slab's highest atom under the layer alone. Atoms count as bonded within 1.22 times the sum of their covalent radii plus 0.1 Å, and hollows of different stacking aren't told apart. Wavenumbers are with the slab held still, so by the reduced mass the stretch of a bond to one of its atoms is too low, by up to about half where that atom is much the lighter. The layer is held still too, so the stretch of a heavy atom's bond to one of its light atoms can be several times too low. The layer's copies are spectators, and whatever the equation names is added to them. Every structure has that same count, which stay whole on the slab but are arranged anew, and its energy is taken against the layer alone, as its own search arranged it, which needn't be the lowest way. What is added can squeeze the spectators into the rest of a small cell, which can cost more than on a wide face at this coverage. Only a metal atom that is added, bare or in a complex, may bond to spectators, and not if one of its ligands is their like. Any other bond to one counts as another species, and so as another step. Whether such a layer would form, or last at a process's temperature, isn't tested here.", "the_layer_alone_in_rev-vdW-DF2": {"copies_by_their_bonds": {"C to 1 Ru (×3)": 2}}, "known_errors": ["Against 9 binding energies of H, O and small molecules on Ru, Rh and Ir, derived from measurements, the mean absolute error was 0.33 eV (29% of the mean size) in rev-vdW-DF2, 0.49 (43%) in r²SCAN+rVV10, 0.33 (29%) in optB88-vdW and 0.29 (25%) in RPBE. In rev-vdW-DF2, all of them were too strong. RPBE's error is mostly that of NH₃ and two alkanes, which it binds too weakly or not at all. In rev-vdW-DF2, 7 differences between them of over 0.2 eV (0.61 on average) were 25% off, and 100% had the right sign. So rev-vdW-DF2 missed our pass mark (0.2 eV and 25%, with differences under 50% off and 85% right in sign). Trends between faces are barely tested. No measured case had a halogen, a precursor or a large ligand, or was on Mo or a compound.", "That check is of clean faces. Among spectators only two values were checked, water's binding among O on Ru and CO's barrier to burning among O on Rh (with 0.44 of a layer, against the measured 0.5), and the mean absolute error was 0.18 eV (20% of the mean size) in rev-vdW-DF2, 0.33 (37%) in r²SCAN+rVV10, 0.18 (21%) in optB88-vdW and 0.27 (30%) in RPBE. These are too few for a pass.", "A lower arrangement may exist. A fragment that is no step's reactant has seldom had such a start.", "Of 161 random states and tops on covered faces, a search twice as long from another seed found one lower by over 0.1 eV for 29 (18%), by 1.12 eV at most, and only a higher one for 25. It found one for 1 of the 2 that had none.", "In 14 random cases with no spin in the narrower cells, VASP's r²SCAN+rVV10 gave the saddles' heights over their two ends within 0.008 eV of this program's on average (1.0% of their mean size), and 0.04 eV at worst."], "search": "The learned potential PET-MAD relaxed 56 starts, and then 32 changes to the lowest. Another learned potential relaxed the lowest again. DFT relaxed 4 of the proposed structures.", "reaction": "0.5 H2(g) → H*", "its_energy_eV": {"covered": {"rev-vdW-DF2": -0.62, "r²SCAN+rVV10": -0.73, "optB88-vdW": -0.56, "RPBE": -0.46, "range": "0.27 eV, 46% of their mean size (0.17 eV without RPBE)", "signs": "agree"}, "clean": {"rev-vdW-DF2": -0.62, "r²SCAN+rVV10": -0.73, "optB88-vdW": -0.56, "RPBE": -0.47}}, "rise_from_the_clean_face_eV": {"rev-vdW-DF2": 0.0, "r²SCAN+rVV10": 0.0, "optB88-vdW": -0.01, "RPBE": 0.01, "range": "0.02 eV, of values near zero (0.01 eV without RPBE)", "signs": "too near zero to tell"}, "in_rev-vdW-DF2": {"bonded": "H to 3 Ru", "bonded_on_the_clean_face": "H to 3 Ru", "bonds_to_the_slab_Å": {"H1–Ru(s)": [1.9, 1.91, 1.92]}, "bader_charge_e": -0.27, "work_function_eV": {"the_layer_alone": 4.29, "with_it": 4.29}, "wavenumbers_cm-1": "753 784 1096", "to_the_nearest_spectators_Å": ["H1–C(l) 3.46", "H1–H(l) 3.89"], "structure_Å": "H1 0.00 0.00 1.05; Ru(s) 0.00 -1.57 -0.03; Ru(s) -1.36 0.78 -0.04; Ru(s) 1.37 0.79 -0.04; C(l) -0.04 3.29 2.14; H(l) -3.30 1.39 2.56"}, "run_times": ["a search for a fragment's layers with the learned potential PET-MAD (124 atoms): 1,843 s on 16 vCPUs (AMD EPYC).", "anneals by molecular dynamics, and relaxations with a learned potential, and not DFT (84 atoms): 95 s on one shared H100.", "relaxations with a learned potential, and not DFT, 2 runs (84 to 85 atoms): 1 to 2 s each on one shared H100.", "rev-vdW-DF2 relaxation of a slab in our DFT code, 8 runs (84 to 85 atoms): 69 to 158 s each on 16 vCPUs (AMD EPYC, Intel Xeon).", "rev-vdW-DF2 single point on a slab in our DFT code, with a search for lower electronic states, 4 runs (84 to 85 atoms): 44 to 492 s each on 16 vCPUs (AMD EPYC, Intel Xeon).", "a search for a fragment's poses with the learned potential PET-MAD (65 atoms): 41 s on 16 vCPUs (AMD EPYC).", "a search for a fragment's poses among spectators with the learned potential PET-MAD (85 atoms): 228 s on 16 vCPUs (AMD EPYC).", "r²SCAN+rVV10 single point on a slab in our DFT code, with a search for lower electronic states, 2 runs (84 to 85 atoms): 127 to 140 s each on 16 vCPUs (AMD EPYC).", "optB88-vdW single point on a slab in our DFT code, with a search for lower electronic states, 2 runs (84 to 85 atoms): 50 to 186 s each on 16 vCPUs (AMD EPYC, Intel Xeon).", "RPBE single point on a slab in our DFT code, with a search for lower electronic states, 2 runs (84 to 85 atoms): 32 to 44 s each on 16 vCPUs (AMD EPYC).", "rev-vdW-DF2 force constants of an adsorbate by finite differences in our DFT code (85 atoms): 82 s on 16 vCPUs (AMD EPYC)."]}